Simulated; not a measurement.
{"formula": "NaSbBr4", "space_group": "C2/c", "property": "orbital make-up of the electronic states", "method": {"name": "r²SCAN+rVV10, with Löwdin's projections of the states", "program": "our DFT code", "known_error": "In our tests on 61 crystals, our DFT code and VASP agreed within 0.05 eV on a centre and 1 point on a share nine times in ten, but another choice of orbitals often changes a share by 10 to 60% of itself, and typically moves a centre by 0.1 eV, or by 0.3 for an early metal's d and 0.7 for a metal's p."}, "notes": ["Our DFT code projects the states on free atoms' orbitals, made orthogonal by Löwdin's method, and our own script averages over energy, so counts and shares are approximate.", "A shell's centre is the mean energy of the middle 80% of its filled states, over all its element's atoms, and its marks are the means around their 10% and 90% points. Its count includes its share of the bonds, so a formally empty shell has one too.", "Energies are from the valence-band top, and states are counted down to −17 eV. A shell may have gaps between its marks, so its centre is a mean and needn't be a level. Weight in a distant band can pull a mark far out, and the centre too.", "The shares of the highest filled and the lowest empty state are means over any states that are degenerate with them. Those within 0.3 eV can differ, since a flatter band nearby can outweigh that state.", "The rest of the states lies in shells that aren't named, such as most elements' outer s, or in no orbital, as between the atoms. Most metals' empty p shells aren't projected on, so their neighbours' counts and shares take in part of that weight.", "These states are calculated without spin–orbit coupling, which would split Br 4p and Sb 5p.", "The remaining notes are on the crystal's structure and ground state.", "The gap of a halide in r²SCAN+rVV10 is typically 25 to 35% too narrow, by our tests.", "With spin–orbit coupling a gap in r²SCAN+rVV10 is usually too narrow, so it needn't be nearer the real one than the gap without."], "values": {"filled_shells": {"Sb 5s": {"electrons_per_atom": 1.9, "centre_eV": -7.45, "lower_mark_eV": -11.7, "upper_mark_eV": -0.3}, "Sb 5p": {"electrons_per_atom": 2.2, "centre_eV": null, "lower_mark_eV": null, "upper_mark_eV": -2.4}, "Br 4p": {"electrons_per_atom": 5.4, "centre_eV": -1.88, "lower_mark_eV": -3.7, "upper_mark_eV": -0.8}}, "shares_within_0.3_eV_of_the_valence_band_top_percent": {"Br 4p": 78, "Sb 5s": 17, "Sb 5p": 3, "the rest": 1}, "shares_within_0.3_eV_of_the_conduction_band_bottom_percent": {"Sb 5p": 61, "Br 4p": 27, "the rest": 12}, "shares_of_the_highest_filled_state_percent": {"Br 4p": 79, "Sb 5s": 17, "Sb 5p": 3, "the rest": 1}, "shares_of_the_lowest_empty_state_percent": {"Sb 5p": 60, "Br 4p": 24, "the rest": 16}}, "structure": {"cell": {"a": 8.45, "b": 15.693, "c": 7.071, "beta": 125.51}, "sites": [["Na", "4e", 0, 0.0855, 0.25], ["Sb", "4e", 0, 0.5815, 0.25], ["Br", "8f", 0.206, 0.305, 0.7177], ["Br", "8f", 0.2362, 0.0597, 0.7614]], "relaxed_in": "r²SCAN+rVV10", "starting_structure": "a calculated one from the Alexandria database"}, "ground_state": {"method": "r²SCAN+rVV10", "program": "our DFT code", "energy_above_hull_meV_per_atom": 19, "magnetic_order": "none"}, "notes_on_the_results": {"notes": ["Part of Sb 5p lies far down, among the s bands, which pull its lower mark down to −12.3 eV, and can pull its centre too, which comes out at −4.24 eV, so neither is given as a value."]}, "run_times": {"this_property": ["Our DFT code, r²SCAN+rVV10 single point with density of states (12 atoms, 4×4×4 k-mesh, 9×9×9 k-mesh for the density of states): 21 s on 16 vCPUs (AMD EPYC)."]}}